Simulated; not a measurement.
{"formula": "Bi6TeO12", "space_group": "R-3", "property": "point defect", "of": {"defect": "Fe on Te's site"}, "method": {"name": "r²SCAN+rVV10 supercell at one k-point, searched from several starting structures in PBEsol, relaxed in VASP, given its energies by single points in our DFT code, corrected for its size, and set against HSE06's band edges", "program": "VASP 6.6.1 for the supercells' structures, with our DFT code for their energies, our DFT code for the band edges and the permittivity, and pydefect 0.10.1 for the correction", "known_error": "Twenty-nine levels of Ti to Cu, nearly all in tetrahedral semiconductors, were 0.2 eV from measured ones on average, but both in gaps of over 3.5 eV were 0.8 too high; formation energies were 0.5 eV off for Schottky and Frenkel pairs, nearly all in halides, and a like calculation of neutral oxygen vacancies was 0.8 eV off. All those tests but the oxygen vacancies' had VASP's energies for the supercells, and not our DFT code's. The cells weren't relaxed again in our DFT code, which would usually change the energies only slightly. A capture's relaxation and emission peak are more sensitive to that."}, "notes": ["Charges from +4 to −5 were calculated, in a supercell of 76 atoms whose images lie 10.4 Å apart. There, at one mean-value k-point, away from Γ, VASP relaxed 58 defect structures with PBEsol, and then, with r²SCAN+rVV10, the best at each charge that the defect held. A relaxation stops, often at its first step in the second functional, once it is predicted to gain under 4 meV more in the first or 8 meV in the second, and that gain is counted. One that runs out of steps may have up to 50 meV left. The size correction (after Kumagai and Oba) uses a static permittivity of 21 to 40 by axis.", "The remaining notes are on the crystal's structure and ground state.", "Without spin–orbit coupling, a wide gap in r²SCAN+rVV10 of an oxide of Bi is typically within about 10% of the measured edge of absorption.", "With spin–orbit coupling a gap in r²SCAN+rVV10 is usually too narrow, so it needn't be nearer the real one than the gap without."], "caution": "Some of these results are doubtful; see the notes after them.", "values": {"host_band_gap_eV": 3.52, "stable_charges": [3, 2, 1, -1, -2, -3, -5], "further_charges_may_be_stable": true, "transition_levels": [{"charges": "+3/+2", "above_valence_band_eV": null, "below_conduction_band_eV": null}, {"charges": "+2/+1", "above_valence_band_eV": 0.58, "below_conduction_band_eV": 2.95}, {"charges": "+1/-1", "above_valence_band_eV": 0.73, "below_conduction_band_eV": 2.79}, {"charges": "-1/-2", "above_valence_band_eV": 1.58, "below_conduction_band_eV": 1.95}, {"charges": "-2/-3", "above_valence_band_eV": 1.64, "below_conduction_band_eV": 1.89}, {"charges": "-3/-5", "above_valence_band_eV": 2.82, "below_conduction_band_eV": 0.7}], "formation_energy_with_fermi_level_at_valence_band_top_eV": {"+3": null, "+2": 1.12, "+1": 1.7, "0": 3.04, "-1": 3.16, "-2": 4.74, "-3": 6.37, "-4": 10.11, "-5": 12.01}, "formation_energy_with_fermi_level_in_mid_gap_eV": 1.08, "growth_for_these_energies": {"favours_the_defect": "most", "chemical_potentials_from_elements_at_0_K_eV": {"Fe": -2.7, "Te": -2.33}, "in_equilibrium_with": ["the phases into which the crystal would decompose, in its place", "O₂ gas at 1000 K and 1 bar", "solid Bi₂O₃ from the Materials Project", "solid Bi₆Te₂O₁₅", "solid BiFeO₃ from the Materials Project"]}, "unpaired_electrons": {"+3": 1, "+2": 4, "+1": 3, "-1": 3, "-2": 4, "-3": 5, "-5": 5}, "capture_of_a_carrier": {"charge_before": -2, "captures": "electron", "zero_phonon_line_eV": 1.89, "relaxation_energy_eV": 0.94, "mean_phonon_energy_meV": 58, "huang_rhys_factor": 16.1, "classical_barrier_to_nonradiative_capture_eV": 0.24, "emission_peak_if_radiative_eV": 0.95, "emission_width_at_300_K_eV": 0.61}}, "structure": {"cell": {"a": 10.41, "c": 9.317}, "sites": [["Bi", "18f", 0.0465, 0.2393, 0.6558], ["Te", "3a", 0, 0, 0], ["O", "18f", 0.0428, 0.172, 0.8845], ["O", "18f", 0.039, 0.2019, 0.3902]], "relaxed_in": "r²SCAN+rVV10", "starting_structure": "a calculated one from the Open Quantum Materials Database"}, "ground_state": {"method": "r²SCAN+rVV10", "program": "our DFT code", "energy_above_hull_meV_per_atom": 17, "magnetic_order": "none"}, "notes_on_the_results": {"notes": ["Aligned by the mean electrostatic potential, HSE06's valence-band top lies 0.46 eV below r²SCAN+rVV10's, and its conduction-band bottom 0.27 eV above r²SCAN+rVV10's, whose gap is 2.79 eV with the supercell's settings. These values leave out spin–orbit coupling, which narrows the ground state's gap by 0.23 eV. Unless it is said below, a deep level stays put while those edges move, so its depth changes by that edge's shift.", "The formation energies and levels are from single points in our DFT code with r²SCAN+rVV10, at the same k-point, on the structures that VASP relaxed: the perfect cell's and the defect's at charges of +4, +3, +2, +1, 0, −1, −2, −3, −4 and −5. The elements' energies are our DFT code's too, as the chemical potentials are. The structures, the spins, the orbitals that decide which states count and the relaxation that follows a capture are VASP's. So are r²SCAN's own gap and band edges above, and the energy by which the perfect crystal traps a carrier, which therefore compares only roughly with the energies here.", "The level (+1/−1) takes more than one electron at once (negative U), and there the charge 0 lies 0.61 eV higher. The level (−3/−5) takes more than one electron at once (negative U), and there the charge −4 lies 0.92 eV higher. It isn't clear whether one of its orbitals shifts with a band edge from r²SCAN to HSE06, which leaves its level (+3/+2) unsettled.", "At a charge of −3, with five unpaired electrons and 84% of the atoms' spin on one Fe, it has 6 O at 2.03 to 2.10 Å, where Te had 6 O at 1.94 Å. At a charge of −5, with five unpaired electrons and 84% of the atoms' spin on one Fe, it has 6 O at 2.02 to 2.08 Å, where Te had 6 O at 1.94 Å. At a charge of −2, with four unpaired electrons and 87% of the atoms' spin on one Fe, it has 6 O at 1.88 to 2.22 Å, where Te had 6 O at 1.94 Å. At a charge of −1, with three unpaired electrons and 89% of the atoms' spin on one Fe, it has 6 O at 1.91 Å, where Te had 6 O at 1.94 Å. At a charge of +1, with three unpaired electrons and 82% of the atoms' spin on one Fe, it has 6 O at 1.79 to 1.93 Å, where Te had 6 O at 1.94 Å, and lies 0.4 Å off the site, and one O atom has moved 0.8 Å off its site, and two O have formed a bond of 1.47 Å.", "These energies put the crystal 17 meV per atom above its competing phases of other formulas, which is within the functional's error, so it is taken as level with them, which narrows the chemical potentials' range or fixes them.", "At a charge of −2 the defect can capture an electron from the conduction-band bottom, which frees 1.89 eV. The atoms then move, by 4.4 amu^½ Å in mass-weighted distance, and give 0.94 eV to phonons, so the emission peaks at 0.95 eV. Of that relaxation, 0.32 eV is the correction for the cell's size, mostly for the ions' polarisation beyond it. The motion and its forces are only those within the cell. By the forces that set off that motion, the phonons' mean energy is 58 meV, and so the Huang–Rhys factor is 16. That makes the band 0.55 eV wide at half its height in the cold, and 0.61 eV at 300 K. The two states' parabolas cross 0.24 eV up, which is the classical barrier to capture without light. Any error in HSE06's gap passes into these energies. Stiff modes rule the phonons' mean energy, so the Huang–Rhys factor is a lower bound. This isn't the light of a transition within Fe's own d or f shells, which wasn't calculated. The electron is taken from its band's edge, though by this method it first traps itself in this crystal, by 0.57 eV, which would lower the zero-phonon line by as much. In our tests in GaN, this method's emission peaks were 0.15 to 0.9 eV too low.", "At a charge of −4 at least one starting structure didn't settle, or rearranged the whole cell, and is left out. Where Fe has a partly filled d or f shell, its levels are less sure, since r²SCAN misplaces such a shell. At a charge of −5 the correction for the cell's size is 2.0 eV. It takes the charge as a point, and hasn't been tested here at so high a charge, so what rests on that state is less sure than usual.", "These numbers aren't settled, and are only for information. With the Fermi level at the valence-band top, the formation energy came out at 0.85 eV at a charge of +4 and 0.64 eV at +3. Counted from the valence-band top, the runs put the level (+3/+2) at 0.48 eV.", "O₂ is taken as no richer than at 1000 K and 1 bar, and all else is at 0 K. With the Fermi level less than 1.40 eV below the conduction-band bottom its energy is below zero, so it would form until it had pushed the Fermi level back.", "The size correction reaches 1.9 eV, so the energy at a charge of −5 is less sure. By this method, the last electron at a charge of −5 is bound hardly more deeply, if at all, than one that traps itself in the perfect crystal, which gains 0.57 eV with its self-interaction avoided. So it may belong or pass to the host, and that charge may not be stable. The charge −2 is stable by only 0.03 eV, which is within this method's error, so it may not be stable at all. Its structure at a charge of +3 and +2 isn't described here, and may differ by bonds that are broken or made. Only the nearest neighbours are listed, so longer bonds may be left out. In such a compound of Bi, HSE06's gap may be too wide as well as too narrow, and the levels' depths err with it. The edges' error also passes into the formation energies of charged states, and of those with a shallow or localised carrier."]}, "run_times": {"this_property": ["Our DFT code, r²SCAN single point (19 atoms, 54 k-points): 9 s on 4 vCPUs (AMD EPYC).", "Our DFT code, r²SCAN single point (19 atoms, 144 k-points): 9 s on 16 vCPUs (AMD EPYC).", "Our DFT code, r²SCAN single point with band energies, 3 runs (19 atoms, 54 k-points): from 9 s (bands at 48 k-points) to 12 s (bands at 68 k-points) on 16 vCPUs (AMD EPYC), summing to 30 s.", "Our DFT code, r²SCAN single point with band energies (19 atoms, 80 k-points, bands at 4 k-points): 12 s on 4 vCPUs (AMD EPYC).", "Our DFT code, HSE06 single point with band energies (19 atoms, 54 k-points, bands at 3 k-points): 1.8 min on 16 vCPUs (AMD EPYC).", "Our DFT code, r²SCAN DFPT Γ-point phonons, permittivity and Born charges with their ground state (19 atoms, 54 k-points, further k-points of its own for the field's response): 49 s on 16 vCPUs (AMD EPYC).", "pydefect, finite-size charge corrections, 64 runs: 2 to 4 s each on 4 vCPUs, summing to 3.0 min.", "Our DFT code, r²SCAN+rVV10 single point, 11 runs (76 atoms, 1 k-point): from 69 s (spin-polarised) to 3.9 min (spin-polarised, charged cell) on 4 vCPUs (Intel Xeon), summing to 25 min.", "Our DFT code, r²SCAN+rVV10 single point with band energies (19 atoms, 80 k-points, bands at 4 k-points): 14 s on 4 vCPUs (Intel Xeon).", "Its runs, timed or not, include those on the perfect crystal, and any on an element, but not those behind its hull of competing phases."]}}